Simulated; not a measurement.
{"formula": "FeTi2O2(PO4)2", "space_group": "P2_1/c", "property": "infrared spectrum", "method": {"name": "r²SCAN+U (U = 2.5 eV on Fe and 1.4 eV on Ti), from the harmonic vibrations at Γ and the Born charges, with those charges from Berry phases, and with the electronic permittivity in HSE06", "program": "dft", "known_error": "In our tests of r²SCAN on 200 measured infrared and Raman lines of 41 crystals, half of the frequencies were within 1.6% and nine in ten within 7%, soft ones worst, but no intensity was compared with a measurement; none of those tests was on a magnet."}, "notes": ["In our tests HSE06's electronic permittivity was 5% below the measured one in MnO, and 7 to 25% below PBEsol+U's in four oxides.", "By symmetry, the optical modes are 21Ag + 21Bg, seen in Raman spectra alone; and 23Au + 22Bu, seen in infrared spectra alone.", "Only a few kinds of bond are examined in naming a mode's motion, so it may also stretch others.", "The lines are at their harmonic, transverse frequencies. Stability away from Γ wasn't calculated. Intensities are areas, averaged over directions and for a mole of the formula as it's written. A relative one has the largest as 100, and is null where symmetry forbids the line. Brackets give the direction of the field that is absorbed. Only the main shares of the kinetic energy are given.", "The remaining notes are on the crystal's structure and ground state.", "In our tests on oxides, the gap in r²SCAN with a U missed measured ones by 0.5 eV on average, and was about as often too wide as too narrow.", "r²SCAN+U can choose the wrong magnetic order, or give one to a crystal that really has none."], "caution": "The crystal's structure or ground state is in some doubt; see the notes after the results.", "values": {"infrared_active_lines": 45, "strongest_line_cm-1": 657, "its_intensity_km_per_mol": 3582, "total_intensity_km_per_mol": 20155, "highest_polar_longitudinal_frequency_cm-1": 1223, "lines": [{"frequency_cm-1": 106, "symmetry": "Bg", "relative_intensity": null, "raman_active": true, "kinetic_energy": "O 86%"}, {"frequency_cm-1": 112, "symmetry": "Au (∥ b)", "relative_intensity": 0, "raman_active": false, "kinetic_energy": "Fe 50%, O 38%"}, {"frequency_cm-1": 115, "symmetry": "Bg", "relative_intensity": null, "raman_active": true, "kinetic_energy": "O 79%"}, {"frequency_cm-1": 124, "symmetry": "Ag", "relative_intensity": null, "raman_active": true, "kinetic_energy": "O 60%, Ti 35%"}, {"frequency_cm-1": 134, "symmetry": "Au (∥ b)", "relative_intensity": 0, "raman_active": false, "kinetic_energy": "O 47%, Fe 37%"}, {"frequency_cm-1": 145, "symmetry": "Ag", "relative_intensity": null, "raman_active": true, "kinetic_energy": "O 62%, Ti 25%"}, {"frequency_cm-1": 148, "symmetry": "Bu (⊥ b)", "relative_intensity": 0, "raman_active": false, "kinetic_energy": "O 54%, Ti 30%"}, {"frequency_cm-1": 151, "symmetry": "Ag", "relative_intensity": null, "raman_active": true, "kinetic_energy": "O 61%, Ti 21%, P 18%"}, {"frequency_cm-1": 151, "symmetry": "Bg", "relative_intensity": null, "raman_active": true, "kinetic_energy": "O 54%, Ti 30%, P 16%"}, {"frequency_cm-1": 154, "symmetry": "Au (∥ b)", "relative_intensity": 0, "raman_active": false, "kinetic_energy": "O 39%, Fe 37%"}, {"frequency_cm-1": 168, "symmetry": "Bu (⊥ b)", "relative_intensity": 2, "raman_active": false, "kinetic_energy": "Fe 53%, O 39%"}, {"frequency_cm-1": 169, "symmetry": "Bg", "relative_intensity": null, "raman_active": true, "kinetic_energy": "O 87%", "motion": "turns PO₄ groups"}, {"frequency_cm-1": 176, "symmetry": "Ag", "relative_intensity": null, "raman_active": true, "kinetic_energy": "O 55%, Ti 40%"}, {"frequency_cm-1": 183, "symmetry": "Bu (⊥ b)", "relative_intensity": 5, "raman_active": false, "kinetic_energy": "Fe 73%, O 18%"}, {"frequency_cm-1": 194, "symmetry": "Au (∥ b)", "relative_intensity": 0, "raman_active": false, "kinetic_energy": "O 56%, Fe 40%"}, {"frequency_cm-1": 201, "symmetry": "Ag", "relative_intensity": null, "raman_active": true, "kinetic_energy": "O 80%, P 19%", "motion": "shifts PO₄ groups"}, {"frequency_cm-1": 207, "symmetry": "Bu (⊥ b)", "relative_intensity": 9, "raman_active": false, "kinetic_energy": "O 38%, Fe 32%, Ti 22%"}, {"frequency_cm-1": 217, "symmetry": "Au (∥ b)", "relative_intensity": 0, "raman_active": false, "kinetic_energy": "O 48%, Fe 32%"}, {"frequency_cm-1": 220, "symmetry": "Bu (⊥ b)", "relative_intensity": 0, "raman_active": false, "kinetic_energy": "O 74%, Fe 19%", "motion": "turns PO₄ groups"}, {"frequency_cm-1": 221, "symmetry": "Bg", "relative_intensity": null, "raman_active": true, "kinetic_energy": "O 76%"}, {"frequency_cm-1": 223, "symmetry": "Au (∥ b)", "relative_intensity": 0, "raman_active": false, "kinetic_energy": "O 73%"}, {"frequency_cm-1": 234, "symmetry": "Ag", "relative_intensity": null, "raman_active": true, "kinetic_energy": "O 74%, Ti 23%"}, {"frequency_cm-1": 242, "symmetry": "Au (∥ b)", "relative_intensity": 3, "raman_active": false, "kinetic_energy": "O 62%, Fe 20%, Ti 17%"}, {"frequency_cm-1": 256, "symmetry": "Ag", "relative_intensity": null, "raman_active": true, "kinetic_energy": "O 64%, Ti 35%"}, {"frequency_cm-1": 266, "symmetry": "Bu (⊥ b)", "relative_intensity": 1, "raman_active": false, "kinetic_energy": "O 52%, Ti 27%"}, {"frequency_cm-1": 276, "symmetry": "Bg", "relative_intensity": null, "raman_active": true, "kinetic_energy": "O 71%"}, {"frequency_cm-1": 276, "symmetry": "Bu (⊥ b)", "relative_intensity": 4, "raman_active": false, "kinetic_energy": "O 50%, Fe 34%"}, {"frequency_cm-1": 285, "symmetry": "Bg", "relative_intensity": null, "raman_active": true, "kinetic_energy": "O 58%, Ti 40%"}, {"frequency_cm-1": 287, "symmetry": "Bu (⊥ b)", "relative_intensity": 3, "raman_active": false, "kinetic_energy": "O 77%"}, {"frequency_cm-1": 292, "symmetry": "Ag", "relative_intensity": null, "raman_active": true, "kinetic_energy": "O 73%, Ti 17%"}, {"frequency_cm-1": 297, "symmetry": "Au (∥ b)", "relative_intensity": 0, "raman_active": false, "kinetic_energy": "O 73%, Fe 19%"}, {"frequency_cm-1": 311, "symmetry": "Au (∥ b)", "relative_intensity": 5, "raman_active": false, "kinetic_energy": "O 52%, Ti 38%"}, {"frequency_cm-1": 313, "symmetry": "Bg", "relative_intensity": null, "raman_active": true, "kinetic_energy": "O 69%, Ti 18%"}, {"frequency_cm-1": 314, "symmetry": "Bu (⊥ b)", "relative_intensity": 8, "raman_active": false, "kinetic_energy": "O 64%, Ti 28%"}, {"frequency_cm-1": 323, "symmetry": "Ag", "relative_intensity": null, "raman_active": true, "kinetic_energy": "O 69%, Ti 19%"}, {"frequency_cm-1": 329, "symmetry": "Bu (⊥ b)", "relative_intensity": 24, "raman_active": false, "kinetic_energy": "O 63%, Ti 24%"}, {"frequency_cm-1": 335, "symmetry": "Au (∥ b)", "relative_intensity": 2, "raman_active": false, "kinetic_energy": "O 73%"}, {"frequency_cm-1": 341, "symmetry": "Bg", "relative_intensity": null, "raman_active": true, "kinetic_energy": "O 65%, Ti 30%"}, {"frequency_cm-1": 350, "symmetry": "Bu (⊥ b)", "relative_intensity": 48, "raman_active": false, "kinetic_energy": "O 63%, Ti 34%"}, {"frequency_cm-1": 355, "symmetry": "Ag", "relative_intensity": null, "raman_active": true, "kinetic_energy": "O 81%"}, {"frequency_cm-1": 363, "symmetry": "Bu (⊥ b)", "relative_intensity": 2, "raman_active": false, "kinetic_energy": "O 89%"}, {"frequency_cm-1": 367, "symmetry": "Au (∥ b)", "relative_intensity": 0, "raman_active": false, "kinetic_energy": "O 77%, Ti 20%"}, {"frequency_cm-1": 374, "symmetry": "Ag", "relative_intensity": null, "raman_active": true, "kinetic_energy": "O 67%, Ti 31%"}, {"frequency_cm-1": 382, "symmetry": "Au (∥ b)", "relative_intensity": 20, "raman_active": false, "kinetic_energy": "O 70%"}, {"frequency_cm-1": 387, "symmetry": "Bg", "relative_intensity": null, "raman_active": true, "kinetic_energy": "O 82%"}, {"frequency_cm-1": 390, "symmetry": "Bu (⊥ b)", "relative_intensity": 2, "raman_active": false, "kinetic_energy": "O 89%", "motion": "bends PO₄ groups"}, {"frequency_cm-1": 393, "symmetry": "Ag", "relative_intensity": null, "raman_active": true, "kinetic_energy": "O 96%", "motion": "bends PO₄ groups"}, {"frequency_cm-1": 393, "symmetry": "Bg", "relative_intensity": null, "raman_active": true, "kinetic_energy": "O 74%, Ti 21%"}, {"frequency_cm-1": 397, "symmetry": "Au (∥ b)", "relative_intensity": 22, "raman_active": false, "kinetic_energy": "Ti 53%, O 39%"}, {"frequency_cm-1": 416, "symmetry": "Bg", "relative_intensity": null, "raman_active": true, "kinetic_energy": "O 61%, Ti 38%"}, {"frequency_cm-1": 435, "symmetry": "Au (∥ b)", "relative_intensity": 4, "raman_active": false, "kinetic_energy": "O 71%, Ti 23%"}, {"frequency_cm-1": 447, "symmetry": "Ag", "relative_intensity": null, "raman_active": true, "kinetic_energy": "O 95%", "motion": "bends PO₄ groups"}, {"frequency_cm-1": 467, "symmetry": "Au (∥ b)", "relative_intensity": 5, "raman_active": false, "kinetic_energy": "O 88%", "motion": "bends PO₄ groups"}, {"frequency_cm-1": 478, "symmetry": "Bg", "relative_intensity": null, "raman_active": true, "kinetic_energy": "O 75%, Ti 17%", "motion": "bends PO₄ groups"}, {"frequency_cm-1": 486, "symmetry": "Bu (⊥ b)", "relative_intensity": 9, "raman_active": false, "kinetic_energy": "O 85%", "motion": "bends PO₄ groups"}, {"frequency_cm-1": 538, "symmetry": "Au (∥ b)", "relative_intensity": 2, "raman_active": false, "kinetic_energy": "O 65%, P 33%", "motion": "bends PO₄ groups"}, {"frequency_cm-1": 565, "symmetry": "Bu (⊥ b)", "relative_intensity": 6, "raman_active": false, "kinetic_energy": "O 65%, P 26%", "motion": "bends PO₄ groups"}, {"frequency_cm-1": 569, "symmetry": "Ag", "relative_intensity": null, "raman_active": true, "kinetic_energy": "O 72%, P 23%", "motion": "bends PO₄ groups"}, {"frequency_cm-1": 570, "symmetry": "Bg", "relative_intensity": null, "raman_active": true, "kinetic_energy": "O 69%, P 31%", "motion": "bends PO₄ groups"}, {"frequency_cm-1": 603, "symmetry": "Bu (⊥ b)", "relative_intensity": 6, "raman_active": false, "kinetic_energy": "O 56%, P 36%", "motion": "bends PO₄ groups"}, {"frequency_cm-1": 608, "symmetry": "Ag", "relative_intensity": null, "raman_active": true, "kinetic_energy": "O 69%, P 20%", "motion": "bends PO₄ groups"}, {"frequency_cm-1": 615, "symmetry": "Bg", "relative_intensity": null, "raman_active": true, "kinetic_energy": "O 71%, P 27%", "motion": "bends PO₄ groups"}, {"frequency_cm-1": 617, "symmetry": "Au (∥ b)", "relative_intensity": 0, "raman_active": false, "kinetic_energy": "O 67%, P 28%", "motion": "bends PO₄ groups"}, {"frequency_cm-1": 618, "symmetry": "Ag", "relative_intensity": null, "raman_active": true, "kinetic_energy": "O 58%, P 28%", "motion": "bends PO₄ groups"}, {"frequency_cm-1": 625, "symmetry": "Bu (⊥ b)", "relative_intensity": 0, "raman_active": false, "kinetic_energy": "O 65%, P 25%", "motion": "bends PO₄ groups"}, {"frequency_cm-1": 629, "symmetry": "Au (∥ b)", "relative_intensity": 0, "raman_active": false, "kinetic_energy": "O 61%, P 30%", "motion": "bends PO₄ groups"}, {"frequency_cm-1": 635, "symmetry": "Bg", "relative_intensity": null, "raman_active": true, "kinetic_energy": "O 62%, P 27%", "motion": "bends PO₄ groups"}, {"frequency_cm-1": 656, "symmetry": "Ag", "relative_intensity": null, "raman_active": true, "kinetic_energy": "O 81%", "motion": "stretches Ti–O"}, {"frequency_cm-1": 657, "symmetry": "Bu (⊥ b)", "relative_intensity": 100, "raman_active": false, "kinetic_energy": "O 85%", "motion": "stretches Ti–O"}, {"frequency_cm-1": 800, "symmetry": "Bg", "relative_intensity": null, "raman_active": true, "kinetic_energy": "O 73%, Ti 22%", "motion": "stretches Ti–O"}, {"frequency_cm-1": 810, "symmetry": "Au (∥ b)", "relative_intensity": 4, "raman_active": false, "kinetic_energy": "O 74%, Ti 23%", "motion": "stretches Ti–O"}, {"frequency_cm-1": 983, "symmetry": "Ag", "relative_intensity": null, "raman_active": true, "kinetic_energy": "O 60%, P 39%", "motion": "stretches P–O antisymmetrically"}, {"frequency_cm-1": 989, "symmetry": "Bg", "relative_intensity": null, "raman_active": true, "kinetic_energy": "O 70%, P 30%", "motion": "stretches P–O antisymmetrically"}, {"frequency_cm-1": 990, "symmetry": "Bu (⊥ b)", "relative_intensity": 54, "raman_active": false, "kinetic_energy": "O 64%, P 36%", "motion": "stretches P–O antisymmetrically"}, {"frequency_cm-1": 993, "symmetry": "Au (∥ b)", "relative_intensity": 14, "raman_active": false, "kinetic_energy": "O 62%, P 38%", "motion": "stretches P–O antisymmetrically"}, {"frequency_cm-1": 1008, "symmetry": "Au (∥ b)", "relative_intensity": 75, "raman_active": false, "kinetic_energy": "O 64%, P 36%", "motion": "stretches P–O antisymmetrically"}, {"frequency_cm-1": 1009, "symmetry": "Ag", "relative_intensity": null, "raman_active": true, "kinetic_energy": "O 64%, P 36%", "motion": "stretches P–O antisymmetrically"}, {"frequency_cm-1": 1019, "symmetry": "Bu (⊥ b)", "relative_intensity": 72, "raman_active": false, "kinetic_energy": "O 64%, P 35%", "motion": "stretches P–O antisymmetrically"}, {"frequency_cm-1": 1031, "symmetry": "Ag", "relative_intensity": null, "raman_active": true, "kinetic_energy": "O 68%, P 31%", "motion": "stretches P–O antisymmetrically"}, {"frequency_cm-1": 1033, "symmetry": "Bg", "relative_intensity": null, "raman_active": true, "kinetic_energy": "O 72%, P 27%", "motion": "stretches P–O antisymmetrically"}, {"frequency_cm-1": 1036, "symmetry": "Au (∥ b)", "relative_intensity": 7, "raman_active": false, "kinetic_energy": "O 89%", "motion": "stretches P–O"}, {"frequency_cm-1": 1046, "symmetry": "Bu (⊥ b)", "relative_intensity": 25, "raman_active": false, "kinetic_energy": "O 93%", "motion": "stretches P–O"}, {"frequency_cm-1": 1064, "symmetry": "Bg", "relative_intensity": null, "raman_active": true, "kinetic_energy": "O 78%, P 20%", "motion": "stretches P–O"}, {"frequency_cm-1": 1066, "symmetry": "Ag", "relative_intensity": null, "raman_active": true, "kinetic_energy": "O 90%", "motion": "stretches P–O"}, {"frequency_cm-1": 1114, "symmetry": "Bg", "relative_intensity": null, "raman_active": true, "kinetic_energy": "O 68%, P 31%", "motion": "stretches P–O antisymmetrically"}, {"frequency_cm-1": 1123, "symmetry": "Au (∥ b)", "relative_intensity": 0, "raman_active": false, "kinetic_energy": "O 70%, P 29%", "motion": "stretches P–O antisymmetrically"}, {"frequency_cm-1": 1140, "symmetry": "Bu (⊥ b)", "relative_intensity": 17, "raman_active": false, "kinetic_energy": "O 66%, P 34%", "motion": "stretches P–O antisymmetrically"}]}, "structure": {"cell": {"a": 7.379, "b": 7.393, "c": 7.354, "beta": 119.22}, "sites": [["Fe", "2a", 0, 0, 0], ["Ti", "4e", 0.2668, 0.2239, 0.7911], ["P", "4e", 0.2475, 0.623, 0.9981], ["O", "4e", 0.0583, 0.7495, 0.9068], ["O", "4e", 0.2277, 0.0036, 0.3226], ["O", "4e", 0.2348, 0.1629, 1.0031], ["O", "4e", 0.2562, 0.5106, 0.1769], ["O", "4e", 0.441, 0.7409, 0.0778]], "relaxed_in": "r²SCAN+U (U = 2.5 eV on Fe and 1.4 eV on Ti)", "starting_structure": "a calculated one from the Materials Project"}, "ground_state": {"method": "r²SCAN+U", "program": "dft", "energy_above_hull_meV_per_atom": 0, "magnetic_order": "ferromagnetic", "kind_of_order_is_decided_in_this_method": false}, "notes_on_the_results": {"notes": ["The Born charges, as means over directions and each element's atoms, are 2.29 for Fe, 5.28 for Ti, 4.58 for P and −2.20 for O. A line's dipole needn't follow from the mean Born charges, since their principal values run from 4.22 to 6.43 for Ti and from −4.74 to −0.95 for O.", "The remaining notes are on the crystal's structure and ground state.", "The magnetic order is undecided, since the lowest states are too close to rank with confidence."]}, "run_times": {"this_property": ["r²SCAN+U finite-difference Γ-point phonons with their ground state (30 atoms, 48 k-points, spin-polarised): 47 min on 16 vCPUs (AMD EPYC).", "r²SCAN+U single point with Berry-phase polarisation, 46 runs (30 atoms, 4×4×4 k-mesh, spin-polarised): 2.1 to 6.3 min each on 16 vCPUs (AMD EPYC), summing to 2.6 h.", "HSE06 single point (30 atoms, 16 k-points, spin-polarised): 8.3 min on 16 vCPUs (AMD EPYC).", "HSE06 DFPT permittivity and Born charges with their ground state (30 atoms, 16 k-points, spin-polarised): 23 min on 32 vCPUs (AMD EPYC).", "Together these used 69 vCPU-hours."]}}